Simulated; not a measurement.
{"formula": "GeSiS3", "space_group": "P2_1/c", "property": "point defect", "of": {"defect": "Ge on Si's site"}, "method": {"name": "r²SCAN+rVV10 supercell at one k-point, searched from several starting structures in PBEsol, corrected for its size, and set against HSE06's band edges", "program": "VASP 6.6.1, with our DFT code for the band edges and the permittivity, and pydefect 0.10.1 for the correction", "known_error": "This sort of defect wasn't checked systematically, but donors' levels deeper than 0.1 eV were 0.4 eV from measured ones on average, and anion vacancies' 0.6 eV; formation energies were 0.5 eV off for Schottky and Frenkel pairs, nearly all in halides, and a like calculation of neutral oxygen vacancies was 0.8 eV off."}, "notes": ["Charges from +2 to −2 were calculated, in a supercell of 60 atoms whose images lie 10.5 Å apart. There, at one mean-value k-point, away from Γ, VASP relaxed 17 defect structures with PBEsol, and then, with r²SCAN+rVV10, the best at each charge that the defect held. A relaxation stops, often at its first step in the second functional, once it is predicted to gain under 4 meV more in the first or 8 meV in the second, and that gain is counted. One that runs out of steps may have up to 50 meV left. The size correction (after Kumagai and Oba) uses a static permittivity of 5.9 to 14.5 by axis.", "An electron that might trap itself beside it wasn't sought. Only the nearest neighbours are listed, so longer bonds may be left out. HSE06 often makes so wide a gap too narrow, by a few tenths of an eV or, in the widest, by over 2 eV, so levels may lie further from one edge or both than is given, and one just inside the true gap may be missed. The edges' error also passes into the formation energies of charged states, and of those with a shallow or localised carrier.", "The remaining notes are on the crystal's structure and ground state.", "The gap in r²SCAN+rVV10 is typically 20 to 30% too narrow, by our tests."], "caution": "Some of these results are doubtful; see the notes after them.", "values": {"host_band_gap_eV": 2.9, "stable_charges": [0, -2], "transition_levels": [{"charges": "0/-2", "above_valence_band_eV": 1.99, "below_conduction_band_eV": 0.9}], "formation_energy_with_fermi_level_at_valence_band_top_eV": {"0": 0.03, "-1": 2.59, "-2": 4.01}, "formation_energy_with_fermi_level_in_mid_gap_eV": 0.03, "growth_for_these_energies": {"favours_the_defect": "most", "chemical_potentials_from_elements_at_0_K_eV": {"Ge": 0.0, "Si": -1.06}, "in_equilibrium_with": ["the phases into which the crystal would decompose, in its place", "solid SiS₂ from the Materials Project", "solid GeSiS₄ from Alexandria"]}}, "structure": {"cell": {"a": 7.05, "b": 10.491, "c": 6.562, "beta": 107.14}, "sites": [["Ge", "4e", 0.1244, 0.0429, 0.2774], ["Si", "4e", 0.3083, 0.7245, 0.4861], ["S", "4e", 0.0492, 0.664, 0.9], ["S", "4e", 0.2169, 0.5296, 0.4398], ["S", "4e", 0.5084, 0.7355, 0.8039]], "relaxed_in": "r²SCAN+rVV10", "starting_structure": "a calculated one from the Alexandria database"}, "ground_state": {"method": "r²SCAN+rVV10", "program": "our DFT code", "energy_above_hull_meV_per_atom": 26, "magnetic_order": "none"}, "notes_on_the_results": {"notes": ["Aligned by the mean electrostatic potential, HSE06's valence-band top lies 0.27 eV below r²SCAN+rVV10's, and its conduction-band bottom 0.30 eV above r²SCAN+rVV10's, whose gap is 2.33 eV with the supercell's settings. Unless it is said below, a deep level stays put while those edges move, so its depth changes by that edge's shift.", "The level (0/−2) takes more than one electron at once (negative U), and there the charge −1 lies 0.57 eV higher.", "At a charge of 0, it has 4 S at 2.20 to 2.24 Å, where Si had 4 S at 2.10 to 2.15 Å. At a charge of −2, it has 3 S at 2.37 to 2.39 Å, where Si had 4 S at 2.10 to 2.15 Å (of which 1 S is now 3.96 Å away), and lies 1.8 Å off the site. At a charge of +1 the defect has the localised hole. 36% of its orbital is on one Ge, with 43% in all on four S nearby. The Ge's 3 bonds to S, of 2.42 to 2.62 Å, shorten by 0.12 Å. The Ge moves 0.29 Å relative to those neighbours.", "These energies put the crystal 26 meV per atom above its competing phases of other formulas, which is within the functional's error, so it is taken as level with them, which narrows the chemical potentials' range or fixes them.", "The following capture's numbers are only for information, and aren't settled, since the energy of one of its two charges isn't. At a charge of +1 the defect can capture an electron from the conduction-band bottom, which frees 2.71 eV. The atoms then move, by 4.4 amu^½ Å in mass-weighted distance, and give 0.56 eV to phonons, so the emission peaks at 2.15 eV. Of that relaxation, 0.13 eV is the correction for the cell's size, mostly for the ions' polarisation beyond it. The motion and its forces are only those within the cell. By the forces that set off that motion, the phonons' mean energy is 35 meV, and so the Huang–Rhys factor is 16. That makes the band 0.33 eV wide at half its height in the cold, and 0.43 eV at 300 K. The two states' parabolas cross 2.1 eV up, which is the classical barrier to capture without light. Any error in HSE06's gap passes into these energies.", "A hole traps itself beside it by 0.19 eV, and in the perfect crystal by perhaps 0.18 eV, so the defect hardly binds it, and the energy and levels at a charge of +1 aren't counted.", "These numbers aren't settled, and are only for information. With the Fermi level at the valence-band top, the formation energy came out at −0.16 eV at a charge of +1. A localised carrier's energy is from an orbital of the distorted cell without it, and moves with its band edge from r²SCAN to HSE06. Counted from the valence-band top, the runs put the level (+1/0) at 0.19 eV.", "With the Fermi level less than 0.89 eV below the conduction-band bottom its energy is below zero, so it would form until it had pushed the Fermi level back."]}, "run_times": {"this_property": ["Our DFT code, r²SCAN single point, 2 runs (20 atoms): 10 s (24 k-points) and 17 s (90 k-points) on 4 vCPUs (Intel Xeon 6975P-C).", "Our DFT code, r²SCAN single point with band energies, 3 runs (20 atoms, 24 k-points): from 11 s (bands at 17 k-points) to 36 s (bands at 78 k-points) on 4 vCPUs, summing to 65 s.", "Our DFT code, r²SCAN single point with band energies (20 atoms, 48 k-points, bands at 4 k-points): 3 s on one H100 GPU.", "Our DFT code, HSE06 single point with band energies (20 atoms, 24 k-points, bands at 2 k-points): 3.9 min on 16 vCPUs (AMD EPYC).", "Our DFT code, r²SCAN DFPT Γ-point phonons, permittivity and Born charges with their ground state (20 atoms, 32 k-points, further k-points of its own for the field's response): 2.5 min on 4 vCPUs (AMD EPYC 9R45).", "pydefect, finite-size charge corrections, 18 runs: 2 to 8 s each on 4 vCPUs (AMD EPYC), summing to 53 s.", "Its runs, timed or not, include those on the perfect crystal, and any on an element, but not those behind its hull of competing phases."]}}